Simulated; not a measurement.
{"formula": "Rb2CuCl3", "space_group": "Pnma", "property": "Bader charges", "method": {"name": "r²SCAN+rVV10, with Bader's analysis of the density", "program": "our DFT code", "known_error": "In our tests on over 100 crystals, our DFT code's and VASP's mean charges of an element differed by 0.01 e in the median, and by about 0.3 e at most, in perchlorates, where our DFT code's match a calculation with all the electrons."}, "notes": ["A Bader charge is not an oxidation state: in a salt it's usually smaller, and in an alloy it also counts how the atoms share the space.", "Our own script averages the atoms' charges, and gives any maximum of the density on a bond between two like atoms of a non-metal or metalloid to those atoms.", "The remaining notes are on the crystal's structure and ground state.", "r²SCAN binds monovalent Cu in halides too weakly against divalent Cu and the metal, by 0.3 to 0.5 eV for each Cu atom in our tests against measurement. So it makes the real CuCl, CuBr and CuI unstable, and halides with less Cu too stable.", "r²SCAN+rVV10 puts Cu's and Ag's filled d levels too high, so such a compound's gap is typically 1 to 2 eV too narrow, and can close."], "values": {"mean_charges_e": {"Rb": 0.85, "Cu": 0.6, "Cl": -0.77}, "mean_basin_volumes_Å3": {"Rb": 26.7, "Cu": 15.2, "Cl": 31.9}}, "structure": {"cell": {"a": 12.412, "b": 4.136, "c": 12.903}, "sites": [["Rb", "4c", 0.0141, 0.25, 0.1727], ["Rb", "4c", 0.1718, 0.25, 0.5273], ["Cu", "4c", 0.2559, 0.25, 0.8088], ["Cl", "4c", 0.1401, 0.25, 0.9501], ["Cl", "4c", 0.274, 0.25, 0.2223], ["Cl", "4c", 0.4353, 0.25, 0.8607]], "relaxed_in": "r²SCAN+rVV10", "starting_structure": "a calculated one from the Materials Project"}, "ground_state": {"method": "r²SCAN+rVV10", "program": "our DFT code", "energy_above_hull_meV_per_atom": 5, "magnetic_order": "none"}, "run_times": {"this_property": ["Our DFT code, r²SCAN+rVV10 single point with Bader charges (24 atoms, 81 k-points): 36 s on 16 vCPUs (AMD EPYC)."]}}